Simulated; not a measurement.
{"formula": "SrNi2Zn", "space_group": "R3m", "property": "orbital make-up of the electronic states", "method": {"name": "r²SCAN, with Löwdin's projections of the states", "program": "our DFT code", "known_error": "In our tests on 61 crystals, our DFT code and VASP agreed within 0.05 eV on a centre and 1 point on a share nine times in ten, but another choice of orbitals often changes a share by 10 to 60% of itself, and typically moves a centre by 0.1 eV, or by 0.3 for an early metal's d and 0.7 for a metal's p."}, "notes": ["Our DFT code projects the states on free atoms' orbitals, made orthogonal by Löwdin's method, and our own script averages over energy, so counts and shares are approximate.", "A shell's centre is the mean energy of the middle 80% of its filled states, over all its element's atoms, and its marks are the means around their 10% and 90% points. Its count includes its share of the bonds, so a formally empty shell has one too.", "In our tests against measurement (in arXiv:1505.05245 and arXiv:2007.11150), r²SCAN put the d states of Zn and Cd 1.6 to 3.2 eV too high.", "Energies are from the Fermi level, and states are counted down to −12 eV, or −17 for Zn 3d. A shell may have gaps between its marks, so its centre is a mean and needn't be a level. Weight in a distant band can pull a mark far out, and the centre too.", "Densities of states are of both spins, and are converged to about 5%, except beside narrow peaks and in dips. Those at the Fermi level are averaged over about 0.1 eV, so beside a steep edge they take in its tail.", "The rest of the states lies in shells that aren't named, such as most elements' outer s, or in no orbital, as between the atoms. Most metals' empty p shells aren't projected on, so their neighbours' counts and shares take in part of that weight.", "The empty d shell of Sr is projected on for the shares, and not for the counts.", "The d shell of Sr is wide enough to take in part of the neighbours' states, so its weight at the Fermi level can be too high."], "caution": "The crystal's structure or ground state is in some doubt; see the notes after the results.", "values": {"filled_shells": {"Ni 3d": {"electrons_per_atom": 9.0, "centre_eV": -1.63, "lower_mark_eV": -2.8, "upper_mark_eV": -0.5}, "Zn 3d": {"electrons_per_atom": 10.0, "centre_eV": -7.42, "lower_mark_eV": -7.6, "upper_mark_eV": -7.3}}, "states_at_the_fermi_level_per_eV_per_atom": 0.74, "mean_states_per_eV_per_atom_in_ranges_from_the_fermi_level": {"−1.5 to 0 eV": 1.39, "−0.3 to 0 eV": 1.06, "0 to 0.3 eV": 0.63, "0 to 1.5 eV": 0.6}, "shares_at_the_fermi_level_percent": {"Ni 3d": 66, "Sr 4d": 12, "Zn 3d": 1, "the rest": 21}, "states_at_the_fermi_level_per_eV_per_atom_of_its_element": {"Sr 4d": 0.36, "Ni 3d": 0.98, "Zn 3d": 0.015}}, "structure": {"cell": {"a": 4.111, "c": 15.828}, "sites": [["Sr", "3a", 0, 0, 0], ["Ni", "3a", 0, 0, 0.1875], ["Ni", "3a", 0, 0, 0.504], ["Zn", "3a", 0, 0, 0.8124]], "relaxed_in": "r²SCAN", "starting_structure": "a calculated one from the Alexandria database"}, "ground_state": {"method": "r²SCAN", "program": "our DFT code", "energy_above_hull_meV_per_atom": 36, "magnetic_order": "none", "kind_of_order_is_decided_in_this_method": false}, "notes_on_the_results": {"notes": ["Within 1.5 eV of the Fermi level the density of states, per eV and atom and averaged over about 0.1 eV, is highest (2.49) at the lower end of that range. Within 1.5 eV of the Fermi level it is lowest (0.43) at +0.60 eV.", "The remaining notes are on the crystal's structure and ground state.", "The crystal lies 36 meV per atom above another structure of this formula, one from OQMD in space group R-3m.", "The magnetic order is undecided, since the lowest states are too close to rank with confidence."]}, "run_times": {"this_property": ["Our DFT code, r²SCAN single point with density of states, 2 runs (4 atoms, 10×10×10 k-mesh, 19×19×19 k-mesh for the density of states): 24 to 35 s each on 16 vCPUs (Intel Xeon).", "Of these, the runs added for the analysis of the shells (methods run: r²SCAN) used 6.4 vCPU-minutes.", "Of these, the runs added for the analysis of the Fermi level (methods run: r²SCAN) used 9.3 vCPU-minutes.", "A calculation may also rest on runs that weren't added for it."]}}